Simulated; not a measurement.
{"subject": "Diffusion of Ta along the coincidence interface of Cu(111) with C-terminated 3C-SiC(-1-1-1)", "series": ["Solutes and the host's own atoms diffusing along the coincidence interface of Cu(111) with C-terminated 3C-SiC(-1-1-1), in which the moving element changes", "Diffusion of Ta along interfaces of Cu (fcc), in which the liner or cap changes"], "method": "Plane-wave PAW r²SCAN, at a cutoff of 450 eV, with no spin–orbit coupling, zero-point energy, tunnelling or entropy. The periodic cell has 163 sites and one defect, 9.1 Å from its images. Its size is fixed, as are the atoms at its second interface, 14.4 Å away through the Cu and 10.3 Å on the other side. The perfect crystal's cell has 108 sites, and meshes that are about as dense. A learned potential proposed the defect's forms and the hops between them, some of several atoms at once, from 4.5 Å into the Cu, where heights are negative, to 1.0 Å beyond the interface. The guest wasn't tried on the sites of the SiC or inside that, where it may lie lower. An optimiser of ours then relaxed on r²SCAN's forces the forms that might be lowest, and the forms and saddles of the lowest routes, aiming at 0.03 eV/Å, on 6 k-points and with a Gaussian smearing of 0.25 eV. It passed by those of the host's hops that the potential, corrected by the case's DFT results, put about 0.3 eV or more under their route's top. Hops in which atoms pass from site to site in a ring round the cell were left out. Each relaxed hop was traced from end to end, in steps that move no atom by more than about 1 Å, so a short one may have no points but its ends and its top. No frequencies were calculated. Each energy is a single point on 34 k-points, with a search for lower electronic states, extrapolated from a smearing of 0.15 eV. There the program solves a few k-points and interpolates to the rest, and the search's trials take a coarser mesh. The other methods are such single points on r²SCAN's deciding structures, on 34 k-points, scaled to their own volume of Cu: PBEsol (390 eV, lengths × 0.9964) and RPBE (390 eV, lengths × 1.0269). Lengths, charges and moments are r²SCAN's. A route is a chain of hops that carries Ta on without end, at least partly along the named direction, and its migration barrier is its highest point over that defect's lowest form. A guest and its vacancy or extra atom travel together, within about half the cell's width, so routes on which they part are left out. Each activation energy counts from the lowest state in its own cell, so where the interface binds the mover it can have a higher one than the crystal and still carry more. An activation energy adds the cost of forming that defect from the lowest state of Ta in the same cell, with the host's atoms taken from or given to the perfect crystal.", "known_errors": "In random cases without a gap, a second search, twice as hard and on another potential, changed the easiest direction's value by 0.03 eV on average (2% of the mean value), and by over 0.1 eV in 4 of 32, and the other direction's by 0.02 eV on average (1% of the mean value), and by over 0.1 eV in 3 of 32. In tests, mostly of metals' grain boundaries, a new search in a cell of about twice the area changed the easiest direction's value by 0.15 eV on average (8% of the mean value), and by over 0.1 eV in 7 of 12, and the other direction's by 0.13 eV on average (6% of the mean value), and by over 0.1 eV in 3 of 11. One ordered boundary or interface at 0 K isn't a real one, which is more disordered and has many routes.", "lab_check": "This sort missed its lab check, of activation energies along wires' interfaces. Differences between liners or caps were off by 0.39 eV, or 128% of their measured size. Real liners and caps are often amorphous, and ours are crystals.", "clean_interface": {"method": "r²SCAN", "surface_cells_of_wire_and_partner": [13, 9], "angle_between_their_shortest_lattice_vectors_deg": 13.9, "wire_strain_percent": 0, "partner_principal_strains_percent": [-1.4, -1.4], "wire_thickness_A": 14.4, "partner_thickness_A": 10.3, "wire_atoms_in_a_full_layer": 13, "wire_atoms_added_at_the_interface": 0, "wires_outer_layers": [{"atoms": 13, "spacing_from_the_partners_first_layer_A": 1.86}], "pairs_across_the_interface": {"Cu-C": {"shortest_A": 1.98, "within_2.5_A": {"pairs_per_nm2": 26.4, "mean_A": 2.25}}, "Cu-Si": {"shortest_A": 2.51, "within_2.92_A": {"pairs_per_nm2": 16.7, "mean_A": 2.69}}}, "work_of_separation_J_m2": 3.07, "work_of_parting_one_layer_within_the_wire_J_m2": 3.39, "found_by": "learned potentials' searches over translations and the number of the wire's atoms, with the lowest forms relaxed in r²SCAN. The orientation and termination were chosen, and the interface was kept sharp."}, "doubts": ["Some of these results are doubtful; see the notes after them."], "in_the_perfect_crystal": [{"defect": "Ta on a site", "searched": {"PET-MAD": {"starts": 5, "forms": 1}, "r²SCAN": {"forms": 1}}, "forms": [{"form": "A", "Ta": {"neighbours_A": {"Cu": [2.59, 2.59, 2.59, 2.59, 2.59, 2.59, 2.59, 2.59, 2.59, 2.59, 2.59, 2.59]}, "next_atom_beyond_those_A": 3.57, "Voronoi_volume_A3": 12.3, "from_the_nearest_Cu_site_A": 0.0, "Bader_charge_e": 1.18, "moment_muB": 0.0}, "over_the_lowest_form_eV": {"r²SCAN": 0.0}}], "lowest_form_over_the_lowest_state_of_Ta_here_eV": {"r²SCAN": 0.0, "PBEsol": 0.0, "RPBE": 0.0}}, {"defect": "Ta in place of Cu, with one Cu vacancy", "searched": {"PET-MAD": {"starts": 20, "forms": 6, "paths": 8}, "r²SCAN": {"forms": 6, "paths": 2}}, "forms": [{"form": "A", "Ta": {"neighbours_A": {"Cu": [2.59, 2.59, 2.59, 2.59, 2.59, 2.59, 2.59, 2.59, 2.6, 2.6, 2.6, 2.6]}, "next_atom_beyond_those_A": 3.57, "Voronoi_volume_A3": 12.3, "from_the_nearest_Cu_site_A": 0.01, "Bader_charge_e": 1.18, "moment_muB": 0.0}, "emptiest_Cu_site_before_it_was_emptied": {"neighbours_A": {"Cu": [2.53, 2.53, 2.53, 2.53, 2.53, 2.53, 2.53, 2.53, 2.53, 2.53, 2.53, 2.53]}, "next_atom_beyond_those_A": 3.58, "Voronoi_volume_A3": 11.4}, "nearest_atom_to_that_site_now_A": 2.48, "Ta_to_that_A": 6.68, "over_the_lowest_form_eV": {"r²SCAN": 0.0}}, {"form": "B", "Ta": {"neighbours_A": {"Cu": [2.55, 2.55, 2.55, 2.55, 2.58, 2.58, 2.64, 2.64, 2.64, 2.64, 2.67]}, "next_atom_beyond_those_A": 3.39, "Voronoi_volume_A3": 13.5, "from_the_nearest_Cu_site_A": 0.16, "Bader_charge_e": 1.19, "moment_muB": 0.0}, "emptiest_Cu_site_before_it_was_emptied": {"neighbours_A": {"Cu": [2.53, 2.53, 2.53, 2.53, 2.53, 2.53, 2.53, 2.53, 2.53, 2.53, 2.53, 2.53]}, "next_atom_beyond_those_A": 3.58, "Voronoi_volume_A3": 11.4}, "nearest_atom_to_that_site_now_A": 2.36, "Ta_to_that_A": 2.36, "over_the_lowest_form_eV": {"r²SCAN": 0.01}}, {"form": "C", "Ta": {"neighbours_A": {"Cu": [2.58, 2.58, 2.58, 2.58, 2.59, 2.59, 2.6, 2.6, 2.6, 2.6, 2.61, 2.62]}, "next_atom_beyond_those_A": 3.55, "Voronoi_volume_A3": 12.3, "from_the_nearest_Cu_site_A": 0.03, "Bader_charge_e": 1.18, "moment_muB": 0.0}, "emptiest_Cu_site_before_it_was_emptied": {"neighbours_A": {"Cu": [2.53, 2.53, 2.53, 2.53, 2.53, 2.53, 2.53, 2.53, 2.53, 2.53, 2.53, 2.53]}, "next_atom_beyond_those_A": 3.58, "Voronoi_volume_A3": 11.4}, "nearest_atom_to_that_site_now_A": 2.41, "Ta_to_that_A": 5.03, "over_the_lowest_form_eV": {"r²SCAN": 0.02}}, {"form": "D", "Ta": {"neighbours_A": {"Cu": [2.58, 2.58, 2.58, 2.59, 2.59, 2.59, 2.59, 2.59, 2.59, 2.59, 2.59, 2.59]}, "next_atom_beyond_those_A": 3.57, "Voronoi_volume_A3": 12.2, "from_the_nearest_Cu_site_A": 0.0, "Bader_charge_e": 1.17, "moment_muB": 0.0}, "emptiest_Cu_site_before_it_was_emptied": {"neighbours_A": {"Cu": [2.53, 2.53, 2.53, 2.53, 2.53, 2.53, 2.53, 2.53, 2.53, 2.53, 2.53, 2.53]}, "next_atom_beyond_those_A": 3.58, "Voronoi_volume_A3": 11.4}, "nearest_atom_to_that_site_now_A": 2.48, "Ta_to_that_A": 3.58, "over_the_lowest_form_eV": {"r²SCAN": 0.06}}], "lowest_form_over_the_lowest_state_of_Ta_here_eV": {"r²SCAN": 1.12, "PBEsol": 1.22, "RPBE": 0.97}, "main_hops": [{"hop": 1, "between_forms": ["B", "B"], "atoms_that_move_A": [["Ta", 2.2]], "Ta_at_the_top": {"neighbours_A": {"Cu": [2.45, 2.45, 2.45, 2.45, 2.75, 2.75, 2.75, 2.75]}, "next_atom_beyond_those_A": 3.27, "Voronoi_volume_A3": 15.1, "Bader_charge_e": 1.21, "moment_muB": 0.0}, "top_over_its_two_ends_eV": {"r²SCAN": [0.76, 0.76]}, "top_over_the_lowest_form_eV": {"r²SCAN": 0.77}}], "lowest_route_in_any_direction": {"hops_in_a_repeat": 5, "repeat_A": 2.53, "highest_hop": 1, "migration_barrier_eV": {"r²SCAN": 0.77, "PBEsol": 0.75, "RPBE": 0.79}}}, {"defect": "Ta as an interstitial, or on a site beside an interstitial Cu atom", "not_calculated": "The learned potential put this defect's forms, and any routes that it found, over 1 eV above another's."}], "at_the_interface": [{"defect": "Ta on a site", "searched": {"PET-MAD": {"starts": 26, "forms": 10}, "r²SCAN": {"forms": 1}}, "forms": [{"form": "A", "Ta": {"height_A": -0.46, "neighbours_A": {"C": [2.18, 2.19, 2.25]}, "next_atom_beyond_those_A": 2.57, "Voronoi_volume_A3": 11.6, "from_the_nearest_Cu_site_A": 0.56, "Bader_charge_e": 1.72, "moment_muB": 0.0}, "over_the_lowest_form_eV": {"r²SCAN": 0.0}}], "lowest_form_over_the_lowest_state_of_Ta_here_eV": {"r²SCAN": 0.0, "PBEsol": 0.0, "RPBE": 0.0}}, {"defect": "Ta in place of Cu, with one Cu vacancy", "searched": {"PET-MAD": {"starts": 240, "forms": 208, "paths": 241}, "r²SCAN": {"forms": 22, "paths": 11, "further_tops_looked_at": 9}}, "forms": [{"form": "A", "Ta": {"height_A": -0.43, "neighbours_A": {"C": [2.13, 2.19, 2.19]}, "next_atom_beyond_those_A": 2.54, "Voronoi_volume_A3": 12.5, "from_the_nearest_Cu_site_A": 0.59, "Bader_charge_e": 1.78, "moment_muB": 0.0}, "emptiest_Cu_site_before_it_was_emptied": {"height_A": -0.91, "neighbours_A": {"C": [2.29, 2.49, 2.94], "Cu": [2.43, 2.47, 2.47, 2.52, 2.55, 2.56, 2.57, 2.57, 2.61], "Si": [2.51]}, "next_atom_beyond_those_A": 3.51, "Voronoi_volume_A3": 11.3}, "nearest_atom_to_that_site_now_A": 2.09, "Ta_to_that_A": 2.33, "over_the_lowest_form_eV": {"r²SCAN": 0.0}}, {"form": "B", "Ta": {"height_A": -0.43, "neighbours_A": {"C": [2.12, 2.16, 2.24]}, "next_atom_beyond_those_A": 2.54, "Voronoi_volume_A3": 12.3, "from_the_nearest_Cu_site_A": 0.57, "Bader_charge_e": 1.77, "moment_muB": 0.0}, "emptiest_Cu_site_before_it_was_emptied": {"height_A": -0.87, "neighbours_A": {"C": [2.27, 2.46, 2.89], "Cu": [2.42, 2.49, 2.49, 2.54, 2.56, 2.57, 2.58, 2.6, 2.61], "Si": [2.71]}, "next_atom_beyond_those_A": 3.08, "Voronoi_volume_A3": 11.4}, "nearest_atom_to_that_site_now_A": 2.25, "Ta_to_that_A": 2.56, "over_the_lowest_form_eV": {"r²SCAN": 0.01}}, {"form": "C", "Ta": {"height_A": -0.43, "neighbours_A": {"C": [2.15, 2.17, 2.24]}, "next_atom_beyond_those_A": 2.55, "Voronoi_volume_A3": 11.8, "from_the_nearest_Cu_site_A": 0.57, "Bader_charge_e": 1.75, "moment_muB": 0.0}, "emptiest_Cu_site_before_it_was_emptied": {"height_A": -0.91, "neighbours_A": {"C": [2.29, 2.49, 2.94], "Cu": [2.43, 2.47, 2.47, 2.52, 2.55, 2.56, 2.57, 2.57, 2.61], "Si": [2.51]}, "next_atom_beyond_those_A": 3.51, "Voronoi_volume_A3": 11.3}, "nearest_atom_to_that_site_now_A": 2.06, "Ta_to_that_A": 4.77, "over_the_lowest_form_eV": {"r²SCAN": 0.05}}, {"form": "D", "Ta": {"height_A": -0.42, "neighbours_A": {"C": [2.11, 2.14, 2.25]}, "next_atom_beyond_those_A": 2.57, "Voronoi_volume_A3": 12.6, "from_the_nearest_Cu_site_A": 1.05, "Bader_charge_e": 1.79, "moment_muB": 0.0}, "emptiest_Cu_site_before_it_was_emptied": {"height_A": -1.0, "neighbours_A": {"C": [1.98]}, "next_atom_beyond_those_A": 2.49, "Voronoi_volume_A3": 11.2}, "nearest_atom_to_that_site_now_A": 1.85, "Ta_to_that_A": 1.85, "over_the_lowest_form_eV": {"r²SCAN": 0.77}}, {"form": "E", "Ta": {"height_A": -0.93, "neighbours_A": {"C": [2.01]}, "next_atom_beyond_those_A": 2.58, "Voronoi_volume_A3": 12.3, "from_the_nearest_Cu_site_A": 0.12, "Bader_charge_e": 1.42, "moment_muB": 0.0}, "emptiest_Cu_site_before_it_was_emptied": {"height_A": -0.87, "neighbours_A": {"C": [2.27, 2.46, 2.89], "Cu": [2.42, 2.49, 2.49, 2.54, 2.56, 2.57, 2.58, 2.6, 2.61], "Si": [2.71]}, "next_atom_beyond_those_A": 3.08, "Voronoi_volume_A3": 11.4}, "nearest_atom_to_that_site_now_A": 2.19, "Ta_to_that_A": 4.35, "over_the_lowest_form_eV": {"r²SCAN": 1.35}}, {"form": "F", "Ta": {"height_A": -0.95, "neighbours_A": {"C": [2.02]}, "next_atom_beyond_those_A": 2.58, "Voronoi_volume_A3": 13.4, "from_the_nearest_Cu_site_A": 0.23, "Bader_charge_e": 1.44, "moment_muB": 0.0}, "emptiest_Cu_site_before_it_was_emptied": {"height_A": -0.96, "neighbours_A": {"C": [2.04], "Cu": [2.43, 2.46, 2.53, 2.54, 2.54, 2.54, 2.55, 2.55, 2.6]}, "next_atom_beyond_those_A": 2.83, "Voronoi_volume_A3": 11.3}, "nearest_atom_to_that_site_now_A": 1.74, "Ta_to_that_A": 2.63, "over_the_lowest_form_eV": {"r²SCAN": 1.76}}], "main_hops": [{"hop": 1, "between_forms": ["D", "F"], "atoms_that_move_A": [["Ta", 1.88]], "Ta_at_the_top": {"height_A": -0.89, "neighbours_A": {"C": [2.02]}, "next_atom_beyond_those_A": 2.5, "Voronoi_volume_A3": 13.7, "Bader_charge_e": 1.49, "moment_muB": 0.0}, "top_over_its_two_ends_eV": {"r²SCAN": [1.05, 0.06]}, "top_over_the_lowest_form_eV": {"r²SCAN": 1.82}}, {"hop": 2, "between_forms": ["E", "F"], "atoms_that_move_A": [["Cu", 2.41]], "Cu_at_the_top": {"height_A": -0.96, "neighbours_A": {"C": [2.03], "Cu": [2.29, 2.35, 2.41, 2.63, 2.64]}, "next_atom_beyond_those_A": 2.72, "Voronoi_volume_A3": 13.8, "Bader_charge_e": 0.24, "moment_muB": -0.0}, "top_over_its_two_ends_eV": {"r²SCAN": [0.7, 0.29]}, "top_over_the_lowest_form_eV": {"r²SCAN": 2.05}}], "lowest_route_along_[-101]": {"hops_in_a_repeat": 31, "repeat_A": {"[-101]": 2.53, "[1-21]": 8.76}, "highest_hop": 2, "migration_barrier_eV": {"r²SCAN": 2.05, "PBEsol": 2.19, "RPBE": 1.76}}, "lowest_route_along_[1-21]": {"hops_in_a_repeat": 31, "repeat_A": {"[-101]": 2.53, "[1-21]": 8.76}, "highest_hop": 2, "migration_barrier_eV": {"r²SCAN": 2.05, "PBEsol": 2.19, "RPBE": 1.76}}}, {"defect": "Ta as an interstitial, or on a site beside an interstitial Cu atom", "not_calculated": "The learned potential put this defect's forms, and any routes that it found, over 1 eV above another's."}], "result": {"in the perfect crystal": {"carried_in_r²SCAN_by": "Ta in place of Cu, with one Cu vacancy", "activation_energy_eV": {"r²SCAN": 1.89, "PBEsol": 1.97, "RPBE": 1.76}}, "along [-101]": {"carried_in_r²SCAN_by": "Ta in place of Cu, with one Cu vacancy", "activation_energy_eV": {"r²SCAN": 2.23, "PBEsol": 2.53, "RPBE": 1.92}}, "along [1-21]": {"carried_in_r²SCAN_by": "Ta in place of Cu, with one Cu vacancy", "activation_energy_eV": {"r²SCAN": 2.23, "PBEsol": 2.53, "RPBE": 1.92}}, "segregation_energy_eV_negative_if_bound": {"r²SCAN": -1.64, "PBEsol": -1.67, "RPBE": -1.54}, "easiest_top_over_the_lowest_state_in_the_perfect_crystal_eV": {"r²SCAN": 0.59, "PBEsol": 0.86, "RPBE": 0.37}, "easiest_direction_less_the_perfect_crystal_eV": {"r²SCAN": 0.34, "PBEsol": 0.56, "RPBE": 0.15}, "agreement": "The methods agree on the sign. In r²SCAN, PBEsol and RPBE the activation energy is higher along the interface. They span 0.41 eV, or 73% of the largest.", "with_the_segregation_energy_counted": {"about": "That difference plus the segregation energy is the change in the activation energy of the flux of Ta, while it's dilute and in equilibrium with the perfect crystal. A strongly bound one soon fills its sites, and then gains less.", "easiest_direction_less_the_perfect_crystal_eV": {"r²SCAN": -1.29, "PBEsol": -1.11, "RPBE": -1.39}, "agreement": "The methods agree on the sign. In r²SCAN, PBEsol and RPBE that flux has a lower activation energy along the interface. They span 0.28 eV, or 20% of the largest."}, "log10_rates": {"about": "The common logarithm of (kT/h) exp(−E/kT), per second, with that activation energy as E. The prefactor is assumed, and entropies and correlation are left out, so it may be off by a few powers of ten.", "at_100_C": {"easiest direction": {"r²SCAN": -17.2, "PBEsol": -21.3, "RPBE": -13.0, "spread": 8.3}, "perfect crystal": {"r²SCAN": -12.6, "PBEsol": -13.7, "RPBE": -10.9, "spread": 2.8}}, "at_400_C": {"easiest direction": {"r²SCAN": -3.5, "PBEsol": -5.8, "RPBE": -1.2, "spread": 4.6}, "perfect crystal": {"r²SCAN": -1.0, "PBEsol": -1.6, "RPBE": -0.0, "spread": 1.6}}}}, "structures": {"of": "Ta in place of Cu, with one Cu vacancy, at the interface, relaxed in r²SCAN", "cell_A": [[8.8487, 2.1895, 0.0], [-6.3205, 6.5684, 0.0], [0.0, 0.0, 24.6943]], "interface_at_z_A": 12.35, "symbols": "C C C C C C C C C Si Si Si Si Si Si Si Si Si Cu Cu Cu Cu Cu Cu Cu Cu Cu Cu Cu Cu Cu C C C C C C C C C Si Si Si Si Si Si Si Si Si C C C C C C C C C Si Si Si Si Si Si Si Si Si C C C C C C C C C Si Si Si Si Si Si Si Si Si Cu Cu Cu Cu Cu Cu Cu Cu Cu Cu Cu Cu Cu Cu Cu Cu Cu Cu Cu Cu Cu Cu Cu Cu Cu Cu Cu Cu Cu Cu Cu Cu Cu Cu Cu Cu Cu Cu Cu Cu Cu Cu Cu Cu Cu Cu Cu Cu Cu Cu Cu Cu Cu Cu Cu Cu Cu Cu Cu Cu Cu Cu Cu Cu Cu Cu Cu Cu Cu Cu Cu Cu Cu Cu Cu Cu Ta", "lowest_form_A": [[4.63, 6.55, 20.83], [0.0, 0.0, 20.83], [1.68, 5.85, 20.83], [-2.1, 2.19, 20.83], [5.89, 1.47, 20.83], [-1.26, 5.11, 20.84], [3.79, 3.65, 20.83], [-3.38, 7.29, 20.83], [0.86, 2.93, 20.83], [-2.52, 3.89, 21.5], [-4.64, 6.06, 21.48], [3.36, 5.35, 21.5], [-0.4, 1.71, 21.48], [1.25, 7.56, 21.48], [0.43, 4.63, 21.5], [5.48, 3.18, 21.5], [-1.69, 6.81, 21.5], [2.54, 2.43, 21.5], [5.08, 4.35, 23.7], [3.79, 6.54, 23.66], [0.0, 0.0, 23.53], [-1.2, 2.2, 23.7], [-2.51, 4.33, 23.79], [-3.81, 6.51, 23.7], [1.3, 2.2, 23.66], [0.04, 4.42, 23.79], [-1.32, 6.58, 23.79], [3.76, 2.18, 23.7], [2.54, 4.41, 23.7], [1.23, 6.62, 23.7], [6.3, 2.21, 23.66], [-0.5, 8.07, 13.2], [3.74, 3.64, 13.26], [2.96, 0.75, 13.25], [1.64, 5.83, 13.28], [0.79, 2.91, 13.28], [-0.03, 0.01, 13.31], [-1.28, 5.07, 13.23], [6.71, 4.39, 13.26], [-4.23, 4.38, 13.3], [1.24, 7.54, 13.85], [5.5, 3.22, 13.94], [-1.68, 6.72, 13.88], [3.33, 5.39, 13.88], [2.41, 2.44, 13.96], [-4.67, 6.08, 13.87], [0.38, 4.61, 13.89], [-0.46, 1.7, 13.89], [-2.55, 3.89, 13.89], [5.45, 3.16, 15.8], [3.35, 5.35, 15.78], [2.51, 2.43, 15.81], [1.23, 7.54, 15.76], [0.4, 4.62, 15.79], [-0.45, 1.71, 15.8], [-1.7, 6.81, 15.77], [-2.55, 3.89, 15.8], [-4.65, 6.09, 15.78], [7.15, 2.67, 16.42], [5.03, 4.88, 16.43], [4.2, 1.94, 16.42], [2.92, 7.06, 16.4], [2.08, 4.15, 16.43], [1.23, 1.21, 16.43], [-0.01, 6.32, 16.42], [-0.86, 3.41, 16.43], [-2.97, 5.59, 16.42], [5.05, 4.86, 18.31], [2.94, 7.06, 18.29], [2.1, 4.14, 18.31], [7.15, 2.68, 18.31], [-0.02, 6.33, 18.31], [-0.85, 3.41, 18.32], [4.2, 1.94, 18.31], [-2.96, 5.6, 18.31], [1.25, 1.22, 18.31], [-2.11, 2.19, 18.94], [4.62, 6.57, 18.94], [3.78, 3.65, 18.94], [-0.01, 0.0, 18.94], [1.67, 5.84, 18.94], [0.84, 2.92, 18.95], [5.89, 1.46, 18.94], [-1.27, 5.11, 18.95], [-3.38, 7.29, 18.94], [6.36, 3.67, 1.09], [5.08, 5.83, 1.12], [-5.03, 5.83, 1.05], [0.06, 1.45, 1.05], [-1.21, 3.65, 1.12], [-2.5, 5.83, 1.12], [2.58, 1.45, 1.09], [1.32, 3.64, 1.11], [0.04, 5.86, 1.12], [5.1, 1.48, 1.11], [3.83, 3.65, 1.11], [2.55, 5.84, 1.09], [1.3, 8.05, 1.05], [7.66, 2.92, 3.14], [-2.46, 2.92, 3.17], [-3.73, 5.11, 3.16], [1.34, 0.72, 3.13], [0.08, 2.91, 3.15], [-1.19, 5.11, 3.17], [-2.44, 7.3, 3.17], [2.61, 2.91, 3.17], [1.34, 5.11, 3.16], [0.08, 7.32, 3.16], [5.14, 2.93, 3.17], [3.85, 5.11, 3.17], [2.6, 7.3, 3.13], [-2.42, 4.39, 5.21], [-3.68, 6.57, 5.21], [1.38, 2.18, 5.21], [0.12, 4.38, 5.22], [-1.14, 6.58, 5.22], [3.92, 2.19, 5.23], [2.64, 4.37, 5.23], [1.38, 6.57, 5.21], [6.43, 2.2, 5.23], [5.16, 4.39, 5.23], [3.9, 6.57, 5.21], [0.11, 0.0, 5.2], [-1.15, 2.19, 5.21], [-1.12, 3.65, 7.25], [-2.37, 5.86, 7.27], [2.69, 1.46, 7.28], [1.42, 3.63, 7.29], [0.17, 5.84, 7.28], [5.21, 1.46, 7.32], [3.94, 3.64, 7.31], [2.68, 5.83, 7.27], [1.42, 8.04, 7.27], [6.45, 3.66, 7.3], [5.2, 5.85, 7.27], [-4.91, 5.85, 7.26], [0.14, 1.46, 7.27], [0.14, 2.93, 9.33], [-1.05, 5.13, 9.31], [-2.3, 7.29, 9.42], [2.74, 2.86, 9.42], [1.48, 5.06, 9.34], [0.21, 7.26, 9.36], [5.24, 2.9, 9.45], [4.0, 5.1, 9.35], [2.72, 7.29, 9.33], [7.74, 2.94, 9.33], [-2.35, 2.98, 9.34], [-3.59, 5.15, 9.32], [1.42, 0.76, 9.31], [1.32, 2.3, 11.38], [0.17, 4.45, 11.4], [2.84, 4.34, 11.41], [1.6, 6.45, 11.36], [6.61, 2.06, 11.36], [5.37, 4.45, 11.42], [4.14, 6.6, 11.35], [0.15, 0.0, 11.33], [-1.14, 2.24, 11.38], [-2.2, 4.69, 11.38], [-3.72, 6.65, 11.31], [4.13, 2.03, 11.92]], "top_of_the_easiest_route_A": [[4.63, 6.55, 20.83], [0.0, 0.0, 20.83], [1.68, 5.85, 20.83], [-2.1, 2.19, 20.83], [5.89, 1.47, 20.83], [-1.26, 5.11, 20.84], [3.79, 3.65, 20.83], [-3.38, 7.29, 20.83], [0.86, 2.93, 20.83], [-2.52, 3.89, 21.5], [-4.64, 6.06, 21.48], [3.36, 5.35, 21.5], [-0.4, 1.71, 21.48], [1.25, 7.56, 21.48], [0.43, 4.63, 21.5], [5.48, 3.18, 21.5], [-1.69, 6.81, 21.5], [2.54, 2.43, 21.5], [5.08, 4.35, 23.7], [3.79, 6.54, 23.66], [0.0, 0.0, 23.53], [-1.2, 2.2, 23.7], [-2.51, 4.33, 23.79], [-3.81, 6.51, 23.7], [1.3, 2.2, 23.66], [0.04, 4.42, 23.79], [-1.32, 6.58, 23.79], [3.76, 2.18, 23.7], [2.54, 4.41, 23.7], [1.23, 6.62, 23.7], [6.3, 2.21, 23.66], [-0.5, 8.0, 13.27], [3.74, 3.66, 13.28], [2.86, 0.72, 13.32], [1.63, 5.84, 13.31], [0.79, 2.92, 13.24], [-0.06, -0.01, 13.37], [-1.31, 5.11, 13.27], [6.7, 4.38, 13.24], [-4.28, 4.38, 13.34], [1.17, 7.52, 13.9], [5.42, 3.15, 13.85], [-1.77, 6.81, 13.9], [3.31, 5.35, 13.9], [2.49, 2.44, 13.86], [-4.67, 6.07, 13.97], [0.37, 4.62, 13.9], [-0.48, 1.72, 13.89], [-2.58, 3.89, 13.88], [5.44, 3.16, 15.77], [3.33, 5.35, 15.8], [2.49, 2.44, 15.78], [1.21, 7.54, 15.8], [0.38, 4.62, 15.8], [-0.46, 1.71, 15.79], [-1.74, 6.8, 15.8], [-2.56, 3.89, 15.79], [-4.68, 6.08, 15.84], [7.12, 2.68, 16.41], [5.02, 4.86, 16.41], [4.18, 1.95, 16.41], [2.9, 7.05, 16.43], [2.07, 4.13, 16.42], [1.23, 1.23, 16.42], [-0.04, 6.32, 16.42], [-0.88, 3.41, 16.42], [-2.99, 5.59, 16.44], [5.04, 4.86, 18.31], [2.92, 7.05, 18.32], [2.08, 4.14, 18.32], [7.14, 2.68, 18.31], [-0.03, 6.33, 18.32], [-0.86, 3.41, 18.32], [4.19, 1.95, 18.31], [-2.97, 5.59, 18.32], [1.24, 1.22, 18.32], [-2.12, 2.19, 18.94], [4.61, 6.56, 18.94], [3.77, 3.65, 18.94], [-0.02, 0.0, 18.93], [1.66, 5.84, 18.94], [0.83, 2.92, 18.94], [5.88, 1.46, 18.94], [-1.28, 5.11, 18.95], [-3.39, 7.3, 18.94], [6.4, 3.66, 1.08], [5.11, 5.83, 1.11], [-5.0, 5.82, 1.05], [0.08, 1.45, 1.04], [-1.18, 3.65, 1.12], [-2.47, 5.82, 1.12], [2.61, 1.44, 1.08], [1.35, 3.64, 1.1], [0.06, 5.85, 1.12], [5.13, 1.48, 1.11], [3.86, 3.64, 1.1], [2.58, 5.83, 1.08], [1.33, 8.05, 1.04], [7.72, 2.92, 3.12], [-2.4, 2.92, 3.15], [-3.67, 5.1, 3.15], [1.39, 0.71, 3.12], [0.14, 2.91, 3.14], [-1.14, 5.11, 3.17], [-2.39, 7.29, 3.16], [2.67, 2.9, 3.14], [1.39, 5.1, 3.15], [0.13, 7.31, 3.15], [5.2, 2.93, 3.15], [3.91, 5.1, 3.14], [2.65, 7.29, 3.13], [-2.34, 4.37, 5.22], [-3.6, 6.55, 5.2], [1.46, 2.16, 5.18], [0.19, 4.37, 5.21], [-1.06, 6.56, 5.22], [4.0, 2.18, 5.2], [2.71, 4.35, 5.18], [1.45, 6.56, 5.21], [6.52, 2.19, 5.21], [5.24, 4.38, 5.19], [3.97, 6.56, 5.19], [0.19, -0.02, 5.19], [-1.07, 2.19, 5.19], [-1.01, 3.65, 7.28], [-2.26, 5.83, 7.28], [2.81, 1.43, 7.23], [1.51, 3.6, 7.24], [0.27, 5.84, 7.31], [5.33, 1.45, 7.28], [4.03, 3.64, 7.24], [2.77, 5.79, 7.22], [1.51, 8.02, 7.28], [6.57, 3.67, 7.22], [5.29, 5.84, 7.27], [-4.81, 5.81, 7.24], [0.25, 1.44, 7.24], [0.29, 2.86, 9.31], [-0.9, 5.11, 9.37], [-2.12, 7.31, 9.37], [2.85, 2.84, 9.3], [1.6, 4.99, 9.31], [0.35, 7.34, 9.52], [5.35, 2.98, 9.25], [4.1, 5.09, 9.34], [2.82, 7.2, 9.25], [7.84, 2.93, 9.29], [-2.24, 2.97, 9.32], [-3.46, 5.15, 9.34], [1.61, 0.71, 9.27], [1.52, 2.14, 11.38], [0.44, 4.2, 11.41], [-0.7, 6.32, 11.56], [3.16, 4.01, 11.38], [1.82, 6.22, 11.35], [5.31, 2.01, 11.39], [5.5, 4.42, 11.44], [4.29, 6.56, 11.36], [-1.03, 2.15, 11.35], [-2.11, 4.43, 11.4], [-3.37, 6.75, 11.39], [0.28, -0.13, 11.38]]}, "notes_on_the_results": {"doubts": ["For Ta in place of Cu, with one Cu vacancy, at the interface: in this narrow cell it can travel through its periodic image, by a closed row of displaced atoms or by leaving a part of itself behind, which is no lone defect's route. Such forms, and the hops whose proposed paths do so, were set aside. "]}, "run_times": ["search for forms and paths on the learned potential PET-MAD, 19 runs (107 to 163 atoms): 1 to 4,444 s each on 8 vCPUs (AMD EPYC, AMD EPYC 9755).", "search for forms and paths on the learned potential PET-MAD, 3 runs (162 to 164 atoms): 4,031 to 9,308 s each on 16 vCPUs (AMD EPYC 9755).", "force constants on the learned potential PET-MAD, from which DFT's optimiser starts, 16 runs (162 to 163 atoms): 77 to 355 s each on 8 vCPUs (AMD EPYC 9755).", "r²SCAN relaxations of forms, paths and saddles in the DFT code, 21 runs (162 to 163 atoms): 13 to 255 s each on one H100.", "r²SCAN single point, with a search for lower electronic states, in the DFT code, 10 runs (162 to 163 atoms): 32 to 58 s each on one H100.", "PBEsol stresses of the perfect crystal, for its lattice, in the DFT code (1 atoms): 4 s on 16 vCPUs (AMD EPYC).", "PBEsol single point, with a search for lower electronic states, in the DFT code, 8 runs (107 to 163 atoms): 21 to 32 s each on one H100.", "RPBE stresses of the perfect crystal, for its lattice, in the DFT code (1 atoms): 5 s on 16 vCPUs (AMD EPYC).", "RPBE single point, with a search for lower electronic states, in the DFT code, 8 runs (107 to 163 atoms): 22 to 37 s each on one H100.", "PBEsol single point, with a search for lower electronic states, in the DFT code (163 atoms): 26 s on one H200.", "RPBE single point, with a search for lower electronic states, in the DFT code (163 atoms): 27 s on one H200.", "r²SCAN relaxations of forms, paths and saddles in the DFT code, 8 runs (107 to 108 atoms): 240 to 584 s each on 8 vCPUs (AMD EPYC, Intel Xeon).", "r²SCAN single point, with a search for lower electronic states, in the DFT code, 6 runs (107 to 108 atoms): 23 to 34 s each on one H200.", "r²SCAN single point, with a search for lower electronic states, in the DFT code (108 atoms): 371 s on 16 vCPUs (AMD EPYC).", "PBEsol single point, with a search for lower electronic states, in the DFT code (108 atoms): 364 s on 8 vCPUs (AMD EPYC).", "RPBE single point, with a search for lower electronic states, in the DFT code (108 atoms): 389 s on 8 vCPUs (AMD EPYC)."]}